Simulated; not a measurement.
{"formula": "MgCuAl4", "space_group": "Cmcm", "property": "relaxed structure and formation energy", "method": {"name": "r²SCAN", "program": "dft", "known_error": "On alloys and other crystals with few anions or none in our tests, it missed measured formation enthalpies by 0.05 eV per atom and volumes by 1.5% on average. Its competing phases and elements may have used any of our builds. Put on one zero, their energies agreed within 0.13 meV per atom in nine of ten, but about one magnetic run in fifty ended in another state."}, "notes": ["A learned potential took the relaxation's first steps, and DFT finished it. No distortion of lower symmetry was looked for, except any that an order of spins or orbitals brings, so the crystal may be unstable against one.", "The hull is built from a list of measured and predicted phases of these elements, in the same method. Most of those were relaxed by a learned potential and then loosely by DFT, which in a few left the potential's cell as it was.", "In our tests the cohesive energies of 22 transition metals missed by 0.4 eV per atom on average, and a compound carries its elements' errors in proportion.", "The states at the Fermi level are averaged over about 0.1 eV.", "A label such as Al1 counts that element's sites, in the structure's order.", "The formation energy is relative to hcp Mg, fcc Cu and fcc Al.", "Our list of phases has no other structure of this formula, so none was compared."], "values": {"formation_energy_eV_per_atom": -0.08, "energy_above_hull_meV_per_atom": 49, "cohesive_energy_eV_per_atom": 3.41, "band_gap_eV": 0.0, "states_at_fermi_level_per_eV_per_atom": 0.31, "unenhanced_sommerfeld_coefficient_mJ_per_K2_per_mol_of_atoms": 0.73, "density_g_per_cm3": 3.24, "volume_Å3_per_atom": 16.71, "magnetic_order": "none", "dimensions_of_bonding": 3, "is_polar": false, "nearest_neighbours_Å": {"Cu–Al": 2.44, "Al–Al": 2.7, "Mg–Cu": 2.79}, "neighbours": {"Mg": "2 Cu at 2.79 Å and 11 Al at 2.81 to 3.19 Å", "Cu": "7 Al (2 at 2.44, 1 at 2.45 and 4 at 2.51 Å) and 2 Mg at 2.79 Å", "Al1": "6 Al (2 at 2.70 and 4 at 2.83 Å) and 4 Mg at 3.19 Å", "Al2": "1 Cu at 2.45 Å, 1 Mg at 2.81 Å and 8 Al (4 at 2.83 and 4 at 2.90 Å)", "Al3": "3 Cu (1 at 2.44 and 2 at 2.51 Å), 6 Al at 2.70 to 2.90 Å and 3 Mg (2 at 3.05 and 1 at 3.11 Å) [distorted cuboctahedron]"}, "shortest_distances_of_other_pairs_Å": {"Mg–Mg": 3.91, "Cu–Cu": 3.91}, "lowest_mixture_of_other_formulas": [{"formula": "MgCuAl2", "space_group": "Cmcm", "share_of_atoms": 0.667, "formation_energy_eV_per_atom": -0.192, "structure_is_from": "the Materials Project"}, {"formula": "Al", "share_of_atoms": 0.333}], "energy_above_that_mixture_meV_per_atom": 49}, "structure": {"cell": {"a": 3.906, "b": 14.506, "c": 7.078}, "sites": [["Mg", "4c", 0, 0.3765, 0.25], ["Cu", "4c", 0, 0.7392, 0.25], ["Al", "4a", 0, 0, 0], ["Al", "4c", 0, 0.5705, 0.25], ["Al", "8f", 0, 0.184, 0.0576]], "relaxed_in": "r²SCAN", "before_relaxation": {"source": "a calculated one from the Alexandria database", "space_group": "P2_1/m", "cell": {"a": 3.954, "b": 7.155, "c": 7.523, "beta": 104.56}, "sites": [["Mg", "2e", 0.3741, 0.25, 0.7525], ["Cu", "2e", 0.7386, 0.25, 0.4789], ["Al", "2a", 0, 0, 0], ["Al", "2e", 0.5695, 0.25, 0.1397], ["Al", "4f", 0.1856, 0.0574, 0.3681]]}}, "notes_on_the_results": {"notes": ["The crystal's relaxation began in space group P2_1/m with 12 atoms in the primitive cell, and ended within 0.03 Å of the higher symmetry of space group Cmcm.", "The relaxed crystal is itself among the listed phases, one from Alexandria.", "No moments survive from a start with parallel spins."]}, "run_times": {"relaxation_and_ground_state": ["The learned potential PET-MAD, first guess at the structure, which DFT may not use (12 atoms): 11 s on 4 vCPUs (AMD EPYC).", "r²SCAN single point, 2 runs (12 atoms): 15 s (54 k-points, spin-polarised) and 15 s (162 k-points, light settings) on 4 vCPUs (AMD EPYC).", "r²SCAN single point (12 atoms, 162 k-points, spin-polarised, light settings): 8 s on 16 vCPUs (AMD EPYC).", "r²SCAN relaxation, 2 runs (12 atoms): 11 s (192 k-points, 7 steps) and 18 s (504 k-points, 4 steps) on 16 vCPUs (AMD EPYC).", "r²SCAN single point with band energies (12 atoms, 240 k-points, bands at 345 k-points): 12 s on 16 vCPUs (AMD EPYC).", "Together these used 16 vCPU-minutes."]}}